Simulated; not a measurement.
{"formula": "KBaLaBr6", "space_group": "P-31c", "property": "refractive index and optical absorption", "method": {"name": "r²SCAN+rVV10 by independent particles, moved to HSE06's gap, without excitons, local fields, phonons or spin–orbit coupling", "program": "dft", "known_error": "In our tests on 54 crystals with direct gaps over 1.2 eV, it missed the refractive index measured below the gap by 3% on average, while Abbe numbers were about a quarter too high, and absorption near the edge was often only half the measured."}, "notes": ["r²SCAN+rVV10 misplaces the f levels of La, so the transitions from or to them are unreliable.", "The onsets rest on HSE06's gap, which is too narrow in such halides, and leave out excitons, which lower a real edge and so take back part of that error. In our tests on five, that gap lay from 1.5 eV under the measured edge of absorption to 0.3 above it.", "The remaining notes are on the crystal's structure and ground state.", "The gap of a halide in r²SCAN+rVV10 is typically 25 to 35% too narrow, by our tests."], "caution": "Some of these results are doubtful; see the notes after them.", "structure": {"cell": {"a": 7.941, "c": 13.201}, "sites": [["K", "2c", "1/3", "2/3", 0.25], ["Ba", "2b", 0, 0, 0], ["La", "2d", "2/3", "1/3", 0.25], ["Br", "12i", 0.0273, 0.3609, 0.6243]], "relaxed_in": "r²SCAN+rVV10", "starting_structure": "a calculated one from the Alexandria database"}, "values": {"refractive_index_at_long_wavelengths": 1.7, "electronic_permittivity": 2.89, "refractive_index_at_589_nm": 1.73, "refractive_index_at_589_nm_by_polarisation": {"across c": 1.74, "along c": 1.72}, "birefringence_at_long_wavelengths": 0.02, "birefringence_at_589_nm": 0.021, "abbe_number": 35, "onset_of_direct_absorption_at_1_per_μm_eV": 5.75, "onset_above_band_gap_eV": 0.19, "onset_of_direct_absorption_at_10_per_μm_eV": 5.89, "direct_absorption_at_589_nm_per_μm": 0, "efficiency_of_an_ideal_solar_cell_0.5_μm_thick_by_direct_absorption_percent": 0.0}, "ground_state": {"method": "r²SCAN+rVV10", "program": "dft", "energy_above_hull_meV_per_atom": 108, "magnetic_order": "none"}, "notes_on_the_results": {"notes": ["Every transition is moved up by 1.25 eV, which makes the least direct gap 5.66 eV, as in HSE06. The band gap in HSE06 is 5.56 eV, and without phonons nothing is absorbed between the two.", "The transition across r²SCAN+rVV10's least direct gap, at Γ, is forbidden or nearly so: its Kane energy 2|p|²/m is under 0.01 eV. The first transition at that point whose mean Kane energy is 1 eV or more lies 0.94 eV higher.", "Up to 13 eV, the mean ε₂, smoothed by 0.1 eV, has peaks of 5.3 at 6.9 eV and 3.7 at 8.9 eV.", "Spin–orbit coupling, which is left out, narrows the least direct gap by 0.11 eV, and may move the onsets by as much."]}, "run_times": {"this_property": ["HSE06 single point with band energies (18 atoms, 12 k-points, bands at 2 k-points): 38 s on 16 vCPUs (Intel Xeon).", "r²SCAN+rVV10 single point with independent-particle optics (18 atoms, 24 k-points, 226 bands, k·p interpolation between the k-points): 1.8 min on 4 vCPUs (Intel Xeon).", "r²SCAN+rVV10 single point with independent-particle optics (18 atoms, 24 k-points, 1 k-point for the optics, 89 empty bands): 66 s on 4 vCPUs (Intel Xeon).", "Together these used 22 vCPU-minutes."]}}